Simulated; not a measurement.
{"formula": "KAg2NbSe4", "space_group": "Ama2", "property": "refractive index and optical absorption", "method": {"name": "r²SCAN+rVV10 by independent particles, moved to HSE06's gap, without excitons, local fields, phonons or spin–orbit coupling", "program": "dft", "known_error": "In our tests on 54 crystals with direct gaps over 1.2 eV, it missed the refractive index measured below the gap by 3% on average, while Abbe numbers were about a quarter too high, and absorption near the edge was often only half the measured."}, "notes": ["The onsets share the error of HSE06's gap. In our tests on nine compounds of Cu with an early transition metal, HSE06 was usually too wide, by 0.3 eV on average, and in two such oxides of Ag it was within 0.25.", "Coordinates of k are in the reciprocal axes of the conventional cell.", "The remaining notes are on the crystal's structure and ground state.", "r²SCAN+rVV10 puts Cu's and Ag's filled d levels too high, so such a compound's gap is typically 0.6 to 1.1 eV too narrow, and can close."], "structure": {"cell": {"a": 7.883, "b": 19.552, "c": 6.019}, "sites": [["K", "4b", 0.25, 0.1833, 0], ["Ag", "4a", 0, 0, 0.2817], ["Ag", "4b", 0.25, 0.3809, 0.2277], ["Nb", "4b", 0.25, 0.3839, 0.7269], ["Se", "4b", 0.25, 0.2802, 0.5107], ["Se", "4b", 0.25, 0.4875, 0.4903], ["Se", "8c", -0.0076, 0.3786, 0.9548]], "relaxed_in": "r²SCAN+rVV10", "starting_structure": "a calculated one from the Materials Project"}, "values": {"refractive_index_at_long_wavelengths": 2.47, "electronic_permittivity": 6.12, "refractive_index_at_589_nm": 2.79, "refractive_index_at_589_nm_by_polarisation": {"along a": 2.74, "along b": 2.83, "along c": 2.81}, "birefringence_at_long_wavelengths": 0.08, "birefringence_at_589_nm": 0.094, "abbe_number": null, "onset_of_direct_absorption_at_1_per_μm_eV": 2.33, "onset_above_band_gap_eV": 0.19, "onset_of_direct_absorption_at_10_per_μm_eV": 2.66, "direct_absorption_at_589_nm_per_μm": 0, "efficiency_of_an_ideal_solar_cell_0.5_μm_thick_by_direct_absorption_percent": 14.6}, "ground_state": {"method": "r²SCAN+rVV10", "program": "dft", "energy_above_hull_meV_per_atom": 21, "magnetic_order": "none"}, "notes_on_the_results": {"notes": ["Every transition is moved up by 0.56 eV, which makes the least direct gap 2.16 eV, as in HSE06. That is also its band gap, to within 0.02 eV.", "The transition across r²SCAN+rVV10's least direct gap, at the zone-boundary point k = (0, 0.5, 0.5), is forbidden or nearly so: its Kane energy 2|p|²/m is under 0.01 eV. The first transition at that point whose mean Kane energy is 1 eV or more lies 1.49 eV higher.", "Some polarisation reaches 1 per μm at 2.30 eV, and at 2.49 eV all of them do, a spread of 0.19 eV. By axis, it is first reached at 2.37 eV along a, 2.49 eV along b and 2.30 eV along c.", "Up to 9 eV, the mean ε₂, smoothed, has peaks of 6.4 at 3.9 eV, 7.1 at 5.3 eV, 4.7 at 6.7 eV and 4.9 at 8.2 eV.", "The mean index rises by 0.4637 from 656 to 486 nm, for an Abbe number of 3.9, which doesn't count, since the crystal absorbs at or near those wavelengths.", "Sunlight (AM1.5G) offers 11.7 mA/cm² above the band gap of 2.14 eV, of which a film 500 nm thick on a mirror, with no reflection at its front, absorbs 8.7. With only the radiative loss of a perfect absorber with that gap, a film's efficiency would be 14.6%."]}, "run_times": {"this_property": ["HSE06 single point with band energies (16 atoms, 36 k-points, bands at 6 k-points): 69 s on 32 vCPUs (AMD EPYC).", "r²SCAN+rVV10 single point with independent-particle optics, 2 runs (16 atoms, 48 k-points): 1.8 min (1 k-point for the optics, 40 empty bands) and 24 min (92 empty bands) on 4 vCPUs (AMD EPYC).", "Together these used 2.3 vCPU-hours."]}}